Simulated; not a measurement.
{"formula": "Gd(IO3)3", "space_group": "P2_1/c", "property": "effective masses", "method": {"name": "r²SCAN without spin–orbit coupling or phonons, as the bare bands' conductivity masses, averaged over each edge's carriers at 300 K", "program": "The DFT code and BoltzTraP2 26.3.1"}, "notes": ["A carrier's mass is the harmonic mean over directions.", "The distance to the next band is the least at one k-point, among the states within 0.1 eV of the edge.", "A density-of-states mass is that of one band with both spins which would hold as many carriers.", "Spin–orbit coupling on its heavy atoms can change the masses markedly.", "The moments are held in their order, which a real crystal may have lost at 300 K. Another order, even of nearly the same energy, can halve or double a heavy mass.", "Coordinates of k are in the reciprocal axes of the conventional cell.", "The remaining notes are on the crystal's structure and ground state.", "The gap in r²SCAN is typically 20 to 30% too narrow, by our tests.", "r²SCAN can choose the wrong magnetic order, or give one to a crystal that really has none."], "caution": "Some of these results are doubtful; see the notes after them.", "structure": {"cell": {"a": 7.159, "b": 8.58, "c": 13.452, "beta": 99.55}, "sites": [["Gd", "4e", 0.1724, 0.2432, 0.1447], ["I", "4e", 0.167, 0.7058, 0.1114], ["I", "4e", 0.2684, 0.0225, 0.89], ["I", "4e", 0.3293, 0.5437, 0.8573], ["O", "4e", 0.0218, 0.5251, 0.3879], ["O", "4e", 0.0298, 0.1684, 0.4884], ["O", "4e", 0.1495, 0.6932, 0.8243], ["O", "4e", 0.1548, 0.5269, 0.182], ["O", "4e", 0.2291, 0.2093, 0.825], ["O", "4e", 0.3215, 0.08, 0.0204], ["O", "4e", 0.3387, 0.0297, 0.2318], ["O", "4e", 0.3637, 0.6641, 0.047], ["O", "4e", 0.4711, 0.1717, 0.6363]], "relaxed_in": "r²SCAN", "starting_structure": "a measured one from the Crystallography Open Database"}, "values": {"electron_mass_mₑ": 3.8, "electron_masses_by_direction_mₑ": {"at 17° from [101]": 3.0, "along b": 3.4, "at 17° from [10−1]": 6.2}, "electron_density_of_states_mass_mₑ": 5.8, "effective_density_of_conduction_states_at_300_K_per_cm3": 3.5e+20, "conduction_bottom_at": "near k = (0.36, 0.4, −0.22)", "distance_to_the_next_conduction_band_of_its_spin_eV": 0.0, "distance_to_the_conduction_bottom_of_the_other_spin_eV": 0.02, "hole_mass_mₑ": 3.2, "hole_masses_by_direction_mₑ": {"at 4° from the normal to the ab plane": 1.8, "along b": 4.9, "at 4° from a": 5.9}, "hole_density_of_states_mass_mₑ": 2.1, "effective_density_of_valence_states_at_300_K_per_cm3": 7.6e+19, "valence_top_at": "zone-boundary point k = (0.5, 0, 0)", "distance_to_the_next_valence_band_of_its_spin_eV": 0.03, "distance_to_the_valence_top_of_the_other_spin_eV": 0.07}, "ground_state": {"method": "r²SCAN", "program": "dft", "energy_above_hull_meV_per_atom": 5, "magnetic_order": "ferromagnetic", "kind_of_order_is_decided_in_this_method": false}, "notes_on_the_results": {"notes": ["The remaining notes are on the crystal's structure and ground state.", "The crystal lies 5 meV per atom above another structure of this formula, one from the Materials Project in space group P2_1/c too but with its atoms arranged differently.", "The magnetic order is undecided, since the lowest states are too close to rank with confidence."], "on_the_method": {"known_error": "We have no test on magnets or on bands as narrow as its electrons' and holes', whose masses depend strongly on the functional, and whose real carriers often hop as small polarons."}}, "run_times": {"this_property": ["r²SCAN single point with band energies, 10 runs (52 atoms, 60 k-points, spin-polarised): from 56 s (bands at 1 k-point) to 5.8 min (bands at 160 k-points) on 16 vCPUs (AMD EPYC), summing to 37 min.", "BoltzTraP2, band interpolation and Boltzmann transport (52 atoms, 39 bands, 449 irreducible k-points): 10 s on 4 vCPUs (AMD EPYC).", "Together these used 9.9 vCPU-hours."]}}